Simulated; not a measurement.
{"material": "amorphous Nb₅₉Ga₃₁La₁₀ oxide", "family": "optical oxide films and glasses", "design": {"base": "Nb", "second": "Ga", "second_percent": 31, "third": "La", "third_percent": 10, "fourth": null, "fourth_percent": 0}, "nominal_atomic_percent": {"Ga": 10.03, "La": 3.24, "Nb": 19.09, "O": 67.64}, "method": "One cell of this glass, which learned potentials quenched from the melt and DFT then relaxed. One cell's values scatter about the glass's. Springs kept the hot anions from pairing. So fast a quench leaves more disorder than a real glass has, and the composition may really crystallise or unmix. VASP then calculated the cells in r²SCAN+rVV10 at one k-point, without spin. A cell counts as relaxed if no force is over 0.15 eV/Å. A learned potential proposes how the ions follow a strain or a field, and directions in which it slides are pinned. That can leave one cell's modulus a fifth too high. The moduli are Voigt's averages, an upper bound. Neighbours are counted within 1.32 times the cation's usual distance to its three nearest anions, and their means are over the cations. The mean bond length averages each kind of bond's median. The formation energy is from the elements' crystals and molecules, whose runs had their own cutoff and k-meshes, with no correction. The electrons' responses are plain r²SCAN's. The spectrum is of independent electrons on a finer mesh, with the empty bands raised by HSE06's shift. Tauc's line is fitted where α is 30,000 to 200,000 per cm, and no gap is given where it ends well below the cells' lowest transitions. The index is at 633 nm, from ε∞ in a finite field, with that spectrum's dispersion.", "check_against_measurements": {"summary": "Against measurements on dense films and bulk glasses of oxides and oxynitrides, this method's mean error, and its root-mean-square error in a change, were: density 1% low and 5% (45 cases); Young's modulus 18% low and 21% (29 cases); index 1% high and 3% (34 cases); dielectric constant κ 3% low and 37% (76 cases); Tauc gap 13% low and 23% (31 cases, and 1 with no value). Over amorphous materials of all sorts, they were 1% high and 2% for 50 bond lengths, and 1% high and 13% for 53 coordination numbers. No formation energy or thermal conductivity was compared.", "properties": {"density": {"bar": "met", "least_change_taken_as_resolved": "12%"}, "Young's modulus": {"bar": "missed, with an error in a change of 21% (23% among films), against a bar of 11% and 64% for predicting no change", "least_change_taken_as_resolved": "26%"}, "refractive index": {"bar": "missed, with an error in a change of 4.1% among films, against a bar of 3.5% and 19% for predicting no change", "least_change_taken_as_resolved": "7%"}, "dielectric constant κ": {"bar": "missed, with an error in a change of 37% (45% among films), against a bar of 15% and 90% for predicting no change", "least_change_taken_as_resolved": "57%"}, "Tauc gap": {"bar": "missed, with an error in a change of 23%, against a bar of 9% and 39% for predicting no change", "least_change_taken_as_resolved": "26%"}, "mean bond length": {"bar": "missed, with an error in a change of 2.7% among films, against a bar of 2% and 22% for predicting no change", "least_change_taken_as_resolved": "4%"}, "mean coordination number": {"bar": "missed, with an error in a change of 13% (15% among films), against a bar of 10% and 69% for predicting no change", "least_change_taken_as_resolved": "17%"}}}, "atoms_in_the_cell": {"Ga": 10, "La": 3, "Nb": 19, "O": 67}, "density_g_per_cm3": 4.572, "youngs_modulus_gpa": 71.724, "mean_coordination": 5.25, "mean_bond_length_angstrom": 2.006, "formation_energy_ev_per_atom": -2.715, "static_dielectric_constant": 15.504, "refractive_index": 2.023, "tauc_gap_ev": 4.496, "bulk_modulus_gpa": 63.424, "shear_modulus_gpa": 27.344, "electronic_dielectric_constant": 3.925, "hse06_gap_between_levels_at_gamma_ev": 4.213, "failures": [], "structure_from_the_learned_potential": {"cubic_cell_side_angstrom": 11.312, "positions_angstrom": {"Ga": [[10.053, 10.26, 8.785], [9.684, 6.671, 3.426], [7.168, 7.639, 7.054], [2.222, 5.724, 7.133], [7.131, 8.934, 9.772], [3.254, 10.641, 1.762], [8.816, 3.845, 6.694], [4.031, 9.812, 10.01], [2.284, 2.96, 9.093], [0.421, 10.255, 1.8]], "La": [[10.578, 4.892, 9.569], [1.796, 10.682, 6.992], [8.208, 1.881, 11.218]], "Nb": [[3.82, 8.098, 5.929], [1.965, 4.671, 0.722], [6.724, 5.245, 4.645], [2.141, 1.755, 3.311], [0.114, 0.995, 10.45], [5.499, 4.822, 1.165], [5.37, 10.728, 7.166], [1.456, 8.068, 11.123], [9.579, 7.847, 11.27], [0.428, 2.276, 6.026], [8.519, 0.604, 6.277], [4.774, 3.317, 7.391], [7.295, 5.303, 9.388], [4.059, 1.721, 11.222], [10.805, 7.623, 6.511], [10.87, 3.596, 2.421], [3.47, 4.967, 4.155], [8.581, 10.516, 2.934], [6.082, 8.594, 1.467]], "O": [[0.484, 6.252, 7.513], [6.496, 6.208, 6.164], [3.589, 11.083, 11.244], [7.746, 8.635, 0.307], [4.694, 9.599, 2.157], [6.444, 10.279, 8.653], [11.306, 7.058, 10.374], [6.924, 7.291, 8.847], [3.803, 10.657, 8.416], [0.091, 0.526, 0.917], [8.899, 10.534, 7.35], [0.306, 2.489, 3.915], [3.604, 6.926, 7.361], [10.743, 7.522, 4.661], [2.004, 8.459, 5.921], [11.161, 9.237, 7.313], [2.525, 8.707, 9.804], [8.416, 2.149, 7.29], [2.639, 5.298, 2.554], [3.534, 1.284, 1.885], [7.814, 3.862, 5.162], [5.799, 1.435, 11.211], [1.95, 1.689, 10.456], [4.876, 1.508, 7.099], [10.31, 9.877, 2.859], [10.677, 2.683, 10.312], [8.988, 7.631, 6.753], [4.116, 6.897, 4.533], [1.262, 2.179, 7.728], [3.908, 3.738, 0.669], [7.907, 6.357, 3.799], [9.73, 7.284, 1.716], [10.323, 4.96, 3.483], [3.036, 4.173, 7.785], [9.563, 0.342, 10.003], [2.001, 1.274, 5.234], [6.214, 4.133, 8.23], [0.096, 4.855, 0.932], [5.376, 4.87, 3.251], [1.967, 9.236, 1.305], [5.896, 5.432, 10.711], [8.732, 5.15, 7.941], [10.68, 0.83, 6.186], [8.697, 0.43, 4.348], [3.351, 3.05, 3.857], [1.814, 11.127, 2.94], [8.218, 3.946, 10.183], [2.374, 6.528, 0.382], [10.624, 3.744, 6.313], [6.829, 3.725, 1.3], [1.707, 4.399, 10.157], [3.95, 10.149, 5.922], [5.701, 6.837, 1.622], [1.47, 2.999, 1.822], [5.451, 8.978, 10.833], [9.484, 2.724, 1.772], [8.133, 0.105, 1.488], [0.497, 10.973, 9.05], [4.101, 2.551, 9.45], [8.839, 6.312, 10.452], [2.107, 5.127, 5.389], [6.706, 0.132, 6.011], [5.781, 8.77, 6.589], [7.304, 9.096, 2.918], [9.084, 8.915, 9.578], [11.078, 9.17, 0.229], [4.86, 4.183, 5.73]]}}, "structure_relaxed_by_dft": {"cubic_cell_side_angstrom": 11.279, "positions_angstrom": {"Ga": [[10.031, 10.241, 8.74], [9.677, 6.68, 3.426], [7.178, 7.622, 7.02], [2.233, 5.727, 7.117], [7.103, 8.927, 9.75], [3.244, 10.599, 1.755], [8.775, 3.838, 6.709], [4.027, 9.765, 9.955], [2.285, 2.945, 9.051], [0.418, 10.211, 1.805]], "La": [[10.533, 4.89, 9.549], [1.782, 10.679, 6.965], [8.16, 1.871, 11.186]], "Nb": [[3.818, 8.072, 5.918], [1.958, 4.645, 0.711], [6.727, 5.212, 4.637], [2.14, 1.737, 3.305], [0.113, 0.996, 10.434], [5.424, 4.821, 1.168], [5.337, 10.713, 7.115], [1.465, 8.038, 11.072], [9.549, 7.854, 11.241], [0.417, 2.295, 6.0], [8.484, 0.611, 6.261], [4.767, 3.304, 7.376], [7.254, 5.316, 9.391], [4.033, 1.696, 11.172], [10.829, 7.627, 6.481], [10.821, 3.578, 2.418], [3.49, 4.937, 4.168], [8.543, 10.495, 2.945], [6.087, 8.576, 1.491]], "O": [[0.497, 6.253, 7.51], [6.488, 6.174, 6.162], [3.568, 11.029, 11.199], [7.741, 8.662, 0.339], [4.688, 9.567, 2.163], [6.406, 10.265, 8.612], [11.258, 7.05, 10.345], [6.897, 7.282, 8.819], [3.767, 10.64, 8.374], [0.092, 0.544, 0.945], [8.839, 10.478, 7.309], [0.303, 2.481, 3.92], [3.638, 6.91, 7.362], [10.776, 7.53, 4.631], [1.982, 8.399, 5.94], [11.127, 9.25, 7.305], [2.531, 8.644, 9.738], [8.372, 2.138, 7.309], [2.733, 5.233, 2.507], [3.525, 1.265, 1.873], [7.81, 3.814, 5.142], [5.778, 1.402, 11.129], [1.966, 1.689, 10.439], [4.857, 1.495, 7.05], [10.265, 9.843, 2.869], [10.652, 2.682, 10.283], [9.01, 7.596, 6.715], [4.086, 6.863, 4.52], [1.289, 2.142, 7.686], [3.87, 3.689, 0.625], [7.903, 6.342, 3.806], [9.71, 7.269, 1.709], [10.308, 4.956, 3.48], [3.04, 4.172, 7.758], [9.539, 0.346, 9.973], [1.987, 1.258, 5.226], [6.207, 4.116, 8.198], [0.084, 4.838, 0.929], [5.38, 4.847, 3.252], [1.968, 9.182, 1.29], [5.821, 5.417, 10.668], [8.685, 5.168, 7.932], [10.625, 0.858, 6.192], [8.688, 0.462, 4.337], [3.36, 3.011, 3.836], [1.811, 11.063, 2.954], [8.183, 3.958, 10.196], [2.372, 6.495, 0.377], [10.594, 3.76, 6.345], [6.76, 3.731, 1.269], [1.691, 4.383, 10.111], [3.93, 10.122, 5.87], [5.699, 6.815, 1.623], [1.457, 2.99, 1.833], [5.448, 8.948, 10.808], [9.416, 2.719, 1.776], [8.078, 0.088, 1.477], [0.52, 10.957, 9.038], [4.104, 2.521, 9.375], [8.779, 6.316, 10.426], [2.09, 5.079, 5.377], [6.681, 0.133, 5.963], [5.758, 8.742, 6.558], [7.277, 9.069, 2.973], [9.046, 8.904, 9.55], [11.049, 9.164, 0.219], [4.83, 4.189, 5.701]]}}, "run_times": ["melt and quench on the learned potential PET-MAD-S 1.6 (with VASP's single points, to correct its pressure), 6 runs (98 to 99 atoms): 7,814 to 10,681 s each on 4 vCPUs (AMD EPYC).", "r²SCAN+rVV10 relaxation in VASP, 6 runs (98 to 99 atoms): 792 to 5,470 s each on 16 vCPUs (AMD EPYC, Intel Xeon).", "r²SCAN response to a field in VASP, 4 runs (99 atoms): 2,125 to 4,527 s each on 16 vCPUs (AMD EPYC, Intel Xeon).", "r²SCAN response to a field in VASP (again, by damped steps, as the Born charges had missed their sum rule), 2 runs (99 atoms): 5,686 to 6,095 s each on 16 vCPUs (AMD EPYC).", "r²SCAN+rVV10 force constants in VASP, 4 runs (99 atoms): 1,266 to 1,693 s each on 16 vCPUs (AMD EPYC, Intel Xeon).", "r²SCAN+rVV10 elastic constants in VASP, 5 runs (99 atoms): 2,176 to 3,264 s each on 16 vCPUs (AMD EPYC, Intel Xeon).", "HSE06 levels in VASP, 4 runs (99 atoms): 354 to 417 s each on 16 vCPUs (AMD EPYC, Intel Xeon).", "r²SCAN optical spectrum in VASP, 4 runs (99 atoms): 974 to 1,708 s each on 16 vCPUs (AMD EPYC).", "r²SCAN+rVV10 elastic constants in VASP, with no result: 2,952 s on 16 vCPUs (Intel Xeon)."]}